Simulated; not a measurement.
{"formula": "Cu3SbSe4", "space_group": "I-42m", "property": "the elastic constants, and the bulk, shear and Young's moduli", "method": {"name": "small strains, starting from the crystal as relaxed in rev-vdW-DF2", "program": "VASP 6.6.1", "run_in": "rev-vdW-DF2", "as_run": ["VASP strained the relaxed crystal, in rev-vdW-DF2."], "in_general": "The cell is strained slightly along each independent direction, its atoms are relaxed, and the elastic constants are read from the stresses, in the ground state's own method and magnetic order. The moduli are Hill's means for a dense polycrystal at 0 K. They say how a perfect crystal gives at first, and nothing of when it yields or breaks. Our DFT code, VASP or ABINIT gives the forces and stresses, and our own scripts fit the constants to them. Outside our DFT code they also relax the atoms, and they correct VASP's stress for its cutoff."}, "notes": ["VASP strained the relaxed crystal, in rev-vdW-DF2."], "structure": {"cell": {"a": 5.699, "c": 11.341}, "sites": [["Cu", "2a", 0, 0, 0], ["Cu", "4d", 0, 0.5, 0.25], ["Sb", "2b", 0, 0, 0.5], ["Se", "8i", 0.2309, 0.2309, 0.1349]], "relaxed_in": "rev-vdW-DF2", "starting_structure": "a measured one from the Crystallography Open Database"}, "values": {"bulk_modulus_in_GPa": 62, "shear_modulus_in_GPa": 19, "Young's_modulus_in_GPa": 52}, "notes_on_the_results": {"notes": ["Elastic constants in GPa (atoms relaxed under strains of about 2%, x along a and y in the plane of a and b): C₁₁ = 78.6, C₁₂ = 54.0, C₁₃ = 53.4, C₃₃ = 76.9, C₄₄ = 26.6, C₆₆ = 24.2.", "A polycrystal, by Hill's mean: bulk modulus 61.7 GPa, shear modulus 19.1 GPa, Young's modulus 51.9 GPa, Poisson's ratio 0.36."]}, "run_times": {"this_calculation": ["The learned potential PET-OMat, finite-difference Hessian to precondition DFT's relaxation, 4 runs (8 atoms): 7 to 8 s each on 4 vCPUs (Intel Xeon), summing to 31 s.", "VASP, rev-vdW-DF2 relaxation in a fixed cell for the elastic constants, 4 runs (8 atoms, 12×12×12 k-mesh): from 12 min to 2.6 h (both of those: 3 steps) on 16 vCPUs, summing to 3.8 h.", "Together these used 61 vCPU-hours."]}}